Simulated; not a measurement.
{"formula": "WCrAsO", "space_group": "P4/nmm", "property": "magnetic moments under pressure", "method": {"name": "r²SCAN, from cells of slightly less and more volume with the shape and atoms relaxed, at 0 K", "program": "dft", "known_error": "In our tests of r²SCAN on three strongly magnetic metals, the net moment's fall with pressure was within 12% of the measured one in two of them, but three times too small in YFe₂, and in 29 crystals whose d ln m/d ln V was 1 or more, another meta-GGA found no magnetic order in half, and typically differed by a factor of two in the rest."}, "notes": ["The values leave out spin–orbit coupling.", "The remaining notes are on the crystal's structure and ground state.", "r²SCAN can give a metal moments that are too large, or that the real one lacks, and can choose the wrong order."], "caution": "The crystal's structure or ground state is in some doubt; see the notes after the results.", "values": {"log_moment_slope_with_log_volume": 0.55, "hydrostatic_bulk_modulus_GPa": 106}, "structure": {"origin_choice": 2, "cell": {"a": 3.827, "c": 9.505}, "sites": [["W", "2a", 0.75, 0.25, 0], ["Cr", "2c", 0.25, 0.25, 0.5498], ["As", "2c", 0.25, 0.25, 0.8165], ["O", "2b", 0.75, 0.25, 0.5]], "relaxed_in": "r²SCAN", "starting_structure": "a calculated one from the Open Quantum Materials Database"}, "ground_state": {"method": "r²SCAN", "program": "dft", "energy_above_hull_meV_per_atom": 259, "magnetic_order": "antiferromagnetic"}, "notes_on_the_results": {"notes": ["With 2% less and more volume (steps of 0.02 in ln V), and the shape and atoms relaxed, in the same magnetic order, the pressure changes by +2.23 and −2.01 GPa, which is a bulk modulus of 106 GPa. Each 1% of volume changes a by 0.16% and c by 0.68%.", "The integral of the spin density's size, which is 0.88 μB per atom, changes by −1.13% when squeezed and by +1.07% when stretched, so d ln m/d ln V is 0.55.", "The remaining notes are on the crystal's structure and ground state.", "The crystal's relaxation moved far from the starting structure."]}, "run_times": {"this_property": ["r²SCAN relaxation in a fixed cell, 7 runs (16 atoms, 324 k-points, spin-polarised): from 15 s to 26 s (both of those: 3 steps) on 16 vCPUs, summing to 2.5 min."]}}